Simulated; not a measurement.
{"formula": "Hf3SiO8", "space_group": "P-43m", "property": "piezoelectric response", "method": {"name": "r²SCAN, from the Berry phases and stresses of strained cells, the Born charges and the vibrations at Γ, at 0 K", "program": "dft", "known_error": "In our tests of r²SCAN on three crystals like wurtzite, d₃₃ was 2 to 20% from the measured one, and a soft crystal's coefficients, or those whose electrons' and atoms' parts largely cancel, can be much further off."}, "notes": ["The coefficients are the independent ones of one domain, in Voigt's notation, with x along a and y in the plane of a and b. e is for a held strain, and d for a free crystal.", "The values leave out spin–orbit coupling.", "The remaining notes are on the crystal's structure and ground state.", "The gap in r²SCAN is typically 20 to 30% too narrow, by our tests."], "values": {"largest_longitudinal_e_C_per_m2": 1.82, "largest_longitudinal_d_pC_per_N": 10.3, "largest_shear_d_pC_per_N": 17.9, "size_of_hydrostatic_d_pC_per_N": 0.0, "largest_longitudinal_g_mV_m_per_N": 54.3, "largest_thickness_coupling_k2_percent": 5.2, "largest_shear_thickness_coupling_k2_percent": 14.8, "largest_clamped_film_e31f_C_per_m2": 2.11, "largest_harvesting_figure_GPa": 25.4, "e_C_per_m2": {"e14": -1.57}, "d_pC_per_N": {"d14": -17.9}, "elastic_constants_GPa": {"C11": 413, "C12": 174, "C44": 87.8}}, "structure": {"cell": {"a": 4.998}, "sites": [["Hf", "3c", 0, 0.5, 0.5], ["Si", "1a", 0, 0, 0], ["O", "4e", 0.193, 0.193, 0.193], ["O", "4e", 0.6957, 0.6957, 0.6957]], "relaxed_in": "r²SCAN", "starting_structure": "a calculated one from the Alexandria database"}, "ground_state": {"method": "r²SCAN", "program": "dft", "energy_above_hull_meV_per_atom": 69, "magnetic_order": "none"}, "notes_on_the_results": {"notes": ["The longitudinal e is largest in size along [111], at −1.82 C/m². Of that, +0.19 comes from the electrons with the atoms held, and −2.01 from the atoms' shifts, to which the vibration at 199 cm⁻¹ (57% Hf and 35% O, by kinetic energy) gives −1.04.", "A plate's most nearly longitudinal thickness vibration has a coupling k² of up to 5.2%, with the plate's normal along [111]. Along it, the static permittivity with the cell held is 18.3, and the stiffness against stretching is 371 GPa. A shear thickness vibration's k² is up to 14.8%, with the normal along [110]. Its motion is along (x, y, z) = (0.00, 0.00, 1.00), with an e of 1.57 C/m² in size and a stiffness at zero field of 87.8 GPa. The static permittivity along that normal is 18.3.", "In a film that its substrate holds in the plane, the transverse coefficient e₃₁,f, which is the charge on its faces for a stretch in the plane, is up to 2.11 C/m² in size, with the film's normal along (x, y, z) = (0.44, 0.44, 0.79). With that normal, e₃₁,f is +2.11 C/m² for a stretch along (x, y, z) = (0.71, −0.71, 0.00), against +0.94 for one across that. Of the +2.11, −0.23 comes from the electrons with the atoms held, and +2.34 from the atoms' shifts, to which the vibration at 199 cm⁻¹ (57% Hf and 35% O, by kinetic energy) gives +1.20. The harvesting figure e₃₁,f²/ε is up to 25.4 GPa, with the normal along (x, y, z) = (0.44, 0.44, 0.78), where the film's relative permittivity is 19.7.", "In size, the largest longitudinal d is 10.3 pC/N, along [111]. The largest voltage coefficient g of a plate with electrodes on its faces, which is d over the free crystal's permittivity, both along its normal, is 54.3 mV m/N, along [111]. The largest shear coefficient of any cut is 17.9 pC/N in size, with the field along [001], and the shear in the plane normal to the field. The crystal isn't polar, so an equal pressure on all sides gives no polarisation."]}, "run_times": {"this_property": ["r²SCAN DFPT Γ-point phonons, permittivity and Born charges with their ground state (12 atoms, 5×5×5 k-mesh, 5×5×5 k-mesh for the density and further k-points of its own for the field's response): 63 s on 4 vCPUs (Intel Xeon 6975P-C).", "r²SCAN single point with Berry-phase polarisation, 3 runs (12 atoms, 5×5×5 k-mesh): 10 to 24 s each on 4 vCPUs (AMD EPYC), summing to 56 s.", "Together these used 7.9 vCPU-minutes."]}}